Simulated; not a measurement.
{"formula": "ScSn", "space_group": "I4_1/amd", "property": "electric field gradients and quadrupole couplings", "method": {"name": "r²SCAN", "program": "dft", "known_error": "In our tests on 74 crystals, 83 quadrupole couplings of various elements lay typically 10% from the measured ones, and within 25% four times in five, though small ones can be far off."}, "notes": ["The gradients are for atoms at rest. Vzz is the tensor's principal value of largest size. A coupling is the size of eQVzz/h, for the isotope's tabulated quadrupole moment Q (Stone, IAEA, INDC(NDS)-0833, 2021).", "Spin–orbit coupling is left out, which can move the gradients at and beside Sn. In our tests it moved some heavy elements' by next to nothing, and Bi's in Bi₂Se₃ by over half."], "caution": "Some of these results are doubtful; see the notes after them.", "structure": {"origin_choice": 2, "cell": {"a": 4.219, "c": 10.188}, "sites": [["Sc", "4a", 0, 0.75, 0.125], ["Sn", "4b", 0, 0.25, 0.375]], "relaxed_in": "r²SCAN", "starting_structure": "a guess, made by putting other elements into another crystal's structure, and relaxing or resizing it with learned potentials"}, "values": {"sites": {"Sc": {"Vzz_1e21_V_per_m2": 0.24, "asymmetry": 0.0, "Vzz_axis": "along c", "isotope": "45Sc", "quadrupole_coupling_size_MHz": 1.29, "highest_NQR_line_MHz": 0.277}, "Sn": {"Vzz_1e21_V_per_m2": 23.2, "asymmetry": 0.0}}}, "ground_state": {"method": "r²SCAN", "program": "dft", "energy_above_hull_meV_per_atom": 0, "magnetic_order": "none"}, "notes_on_the_results": {"notes": ["At Sn, a coarser mesh of k-points may change the gradient by up to a quarter, or by 0.04 × 10²¹ V/m² where it is small.", "The remaining notes are on the crystal's structure and ground state.", "Learned potentials relaxed some other structures of this formula and put them higher, and DFT didn't calculate them, so one may still be lower."]}, "run_times": {"this_property": ["r²SCAN single point with electric field gradients (4 atoms, 11,979 k-points): 14 s on 16 vCPUs (AMD EPYC).", "r²SCAN single point with electric field gradients (4 atoms, 4,608 k-points): 32 s on 4 vCPUs (AMD EPYC).", "Together these used 5.9 vCPU-minutes."]}}